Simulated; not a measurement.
{"formula": "Cs2Mn3S4", "space_group": "Ibam", "property": "altermagnetism and spin splitting", "method": {"name": "r²SCAN+rVV10", "program": "dft", "known_error": "Its classing of a given order agreed with a second analysis for all 137 antiferromagnets in our tests, so it is as sure as the calculated order and structure."}, "notes": ["The remaining notes are on the crystal's structure and ground state.", "Without a U, the gap in r²SCAN+rVV10 of a compound with moments on an open d shell can be several times too narrow.", "r²SCAN+rVV10 can choose the wrong magnetic order, or give one to a crystal that really has none."], "caution": "The crystal's structure or ground state is in some doubt; see the notes after the results.", "values": {"is_altermagnet": false, "largest_spin_moment_within_a_sphere_μB": 4.1}, "structure": {"cell": {"a": 5.802, "b": 11.371, "c": 14.058}, "sites": [["Cs", "8j", 0.2331, 0.3797, 0], ["Mn", "4a", 0, 0, 0.25], ["Mn", "8g", 0, 0.262, 0.25], ["S", "16k", 0.2263, 0.1329, 0.1543]], "relaxed_in": "r²SCAN+rVV10", "starting_structure": "a measured one from the Crystallography Open Database"}, "ground_state": {"method": "r²SCAN+rVV10", "program": "dft", "energy_above_hull_meV_per_atom": 0, "magnetic_order": "antiferromagnetic"}, "notes_on_the_results": {"notes": ["In the calculated order, spins are opposed in all of the Mn2–Mn2 pairs at 2.91 Å and in all of the Mn1–Mn2 pairs at 2.98 Å. An element's sites are numbered as they come in the structure. The real crystal's pattern can be another.", "It isn't an altermagnet, since an inversion takes one spin's atoms to the other's, which makes the two spins' bands the same at every k-point. None of the orders that were searched is one.", "The remaining notes are on the crystal's structure and ground state.", "Only estimates put some other structures of this formula higher, so one may still be lower. They rest partly on a stored DFT result in the DFT code's r²SCAN, shifted by a fit to the scale of the DFT code's r²SCAN+rVV10, and partly on a structure that a learned potential relaxed, and DFT didn't."]}}